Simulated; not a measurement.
{"material": "amorphous SiO₂/largely crystalline HfO₂ with an oxide layer of 75% B and 25% Li", "family": "dipole layers between amorphous silica and largely crystalline hafnia", "design": {"dopant": "Li", "codopant": "B", "share": 75}, "added_cations_1e14_per_cm2": {"B": 5.44, "Li": 1.81}, "method": "Learned potentials made this structure. NEP89 quenched the two films, and PET-MAD relaxed them, and then, with every mass set to 25 u, melted the middle of the stack at 5000 K, held it at 3200 K for 4.5 ps, cooled it to 1400 K in 9 ps and then to 100 K, and relaxed it. r²SCAN at 500 eV (PAW, Γ point, dipole correction) then relaxed it for up to 12 steps, towards 0.12 eV/Å. Atoms tagged 0 stayed where the potentials put them, and those tagged 2 moved as one body. The undoped stacks' and crystalline oxides' values were calculated beforehand in the DFT code, with the same PAW files. A threshold shift is the vacuum step of a blank, which is the same stack with a layer of HfO₂, less this stack's.", "check_against_measurements": "This method missed its check: for six elements, differences between mean shifts were 0.32 V off, where 0.25 was allowed and predicting no change gives 0.44. That supports a large change's direction, and not its size. The other quantities are unchecked. No measured shift was compared for B. No measured shift was compared for Li.", "limits": "There is no silicon channel, gate metal or fixed charge, and the layer was put at the interface by hand. The potentials have no explicit long-range electrostatics. PET-MAD's energies favour large dipoles more than r²SCAN's do, so it probably exaggerates differences between layers. The slab's free faces can set its gap. The melt's height is fixed by an assumed volume for each oxide, which the added thickness mostly repeats.", "note": "This is one small glass. Its step scatters from glass to glass by 0.6 to 1.2 V, depending on the layer, so only the mean of many is a prediction. A state's shares are as the DFT code divides it among the atoms, and another division would give other shares.", "zero_of_the_shifts": "The blank only adds HfO₂ to HfO₂, which should shift nothing, yet its vacuum step lies 0.26 ± 0.05 V from that of the stack with no layer, for an unknown cause. So the zero of these shifts is unsure by about that much, and those from the blank were mostly more negative than the measured ones.", "threshold_shift_of_all_cells_V": {"mean": -0.619, "standard_error": 0.096, "cells": 128, "mean_from_the_stack_with_no_layer": -0.355}, "r2SCAN": {"vacuum_step_hafnia_less_silica_eV": -1.513, "slab_gap_eV": 4.09, "highest_filled_state_shares": {"O": 0.95, "Si": 0.01, "Hf": 0.04, "B": 0.0, "Li": 0.0}, "lowest_empty_state_shares": {"O": 0.53, "Si": 0.0, "Hf": 0.47, "B": 0.0, "Li": 0.0}, "threshold_shift_V": -0.161, "largest_force_left_eV_per_angstrom": 0.111, "dopants": {"B": {"effective_coordination_number": 2.92, "oxygen_bond_angstrom": 1.37, "share_of_its_oxygens_on_Si": 0.12, "share_of_its_oxygens_on_Hf": 0.94}, "Li": {"effective_coordination_number": 2.76, "oxygen_bond_angstrom": 1.995, "share_of_its_oxygens_on_Si": 0.8, "share_of_its_oxygens_on_Hf": 0.2}}, "Si_O_Si_bridges": 44, "oxygens_on_one_Si": 8, "O_O_bonds": 0}, "structure_from_the_learned_potentials": {"cell_angstrom": [10.5, 10.5, 29.0], "elements": "O O O Si O O O Si Si Si O O O O Si O O O O O O O O O O Si Si O O O Si Si O Si O O Si O O O Si Si Si O Si O O Si O O O O O O O O Si O Si O O Si Si O Si O Si Si O Si O O O Hf O O Hf O O Hf O O O Hf O O Hf Hf Hf O O Hf Hf O O O Hf Hf O O O O O O O Hf O Hf Hf Hf O O O O O O O Hf O O Hf O O Hf O Hf O O O Hf Hf O Hf O O O O O O O O Hf Hf O B B O O O Li B B O O O B O B Li O O O", "tags": "100111011010110110000010100110101110001000001010011100100010110000110111221221111112122221112211212222122111121212221111221121111111212112222121111111111111111111", "positions_angstrom": [[7.489, 9.201, 12.765], [8.244, 7.063, 5.443], [1.873, 1.411, 7.262], [0.581, 5.86, 14.121], [0.663, 5.952, 12.493], [2.318, 6.142, 10.413], [1.326, 9.439, 7.531], [7.004, 5.559, 11.283], [0.174, 3.118, 9.627], [7.905, 9.722, 8.739], [6.812, 1.308, 12.089], [9.821, 8.393, 6.721], [7.82, 6.578, 12.253], [9.731, 5.162, 14.688], [4.308, 3.884, 6.652], [9.918, 1.185, 16.02], [3.962, 3.573, 11.013], [9.495, 9.501, 9.068], [7.973, 9.884, 5.528], [5.726, 4.216, 5.928], [7.394, 2.097, 5.796], [3.8, 10.243, 7.757], [8.738, 2.665, 13.255], [7.485, 3.846, 7.845], [7.432, 5.767, 9.736], [7.238, 3.66, 6.232], [0.405, 1.994, 7.012], [10.482, 2.459, 11.079], [7.151, 3.985, 11.658], [1.698, 5.361, 7.998], [4.703, 7.144, 12.302], [2.68, 9.256, 8.379], [1.778, 3.416, 9.469], [2.924, 9.296, 11.387], [9.252, 0.401, 11.976], [7.784, 0.582, 7.858], [1.443, 4.853, 6.468], [3.001, 4.612, 5.957], [5.972, 10.439, 17.458], [8.394, 4.509, 5.453], [8.338, 4.94, 8.703], [3.43, 1.327, 7.652], [1.965, 6.646, 8.937], [0.536, 7.417, 8.994], [7.34, 7.688, 13.376], [4.382, 4.26, 8.255], [9.58, 4.322, 9.587], [0.031, 8.687, 8.124], [7.431, 8.528, 7.7], [2.508, 9.762, 9.905], [4.303, 8.418, 11.375], [5.701, 7.517, 13.51], [0.649, 3.451, 6.375], [0.347, 5.81, 5.664], [7.281, 9.951, 10.229], [4.195, 2.248, 6.564], [9.213, 5.822, 5.98], [9.158, 5.789, 7.606], [7.153, 2.793, 12.775], [9.852, 1.128, 6.132], [3.313, 6.396, 12.762], [9.941, 1.804, 12.432], [8.248, 0.815, 6.304], [3.086, 7.684, 8.319], [8.273, 8.459, 6.285], [10.147, 2.132, 8.407], [1.949, 6.703, 11.889], [3.465, 3.475, 9.517], [3.798, 1.894, 9.124], [7.704, 10.442, 11.749], [1.722, 8.306, 11.846], [5.444, 5.993, 11.429], [9.191, 1.043, 21.281], [5.268, 9.88, 21.982], [6.09, 4.466, 17.966], [3.994, 2.737, 23.179], [5.467, 6.2, 21.669], [1.744, 8.672, 17.725], [9.523, 7.968, 20.713], [4.355, 4.285, 19.054], [9.944, 9.673, 17.04], [10.267, 6.622, 16.903], [8.948, 4.964, 18.39], [2.887, 7.763, 22.926], [1.143, 10.11, 15.366], [1.099, 4.413, 21.486], [5.361, 2.667, 21.639], [7.821, 1.0, 22.817], [0.43, 6.409, 21.469], [2.055, 2.79, 15.662], [3.879, 4.24, 14.833], [6.772, 0.644, 19.123], [2.647, 4.416, 22.789], [3.448, 9.718, 23.374], [8.877, 3.861, 20.957], [1.514, 4.547, 14.463], [0.029, 2.611, 21.746], [3.277, 1.308, 16.301], [6.066, 8.148, 22.471], [6.916, 5.988, 23.166], [3.853, 4.32, 21.143], [6.381, 4.386, 21.262], [8.076, 7.472, 17.931], [8.781, 9.521, 22.779], [1.193, 8.358, 22.016], [8.428, 6.024, 16.229], [0.243, 2.542, 19.582], [2.346, 8.435, 15.626], [6.404, 7.629, 19.006], [8.042, 7.622, 22.341], [6.003, 9.344, 19.928], [9.19, 2.67, 23.299], [3.899, 9.798, 16.529], [1.516, 2.746, 23.351], [1.617, 6.172, 23.23], [1.171, 0.754, 21.811], [7.799, 4.134, 15.902], [9.889, 1.194, 18.185], [3.278, 9.171, 13.996], [5.019, 6.193, 19.485], [10.278, 9.85, 21.218], [3.921, 7.79, 21.268], [1.862, 0.658, 17.799], [5.789, 3.963, 15.823], [6.205, 0.057, 23.557], [0.542, 4.357, 18.666], [7.248, 6.822, 20.634], [8.566, 10.342, 19.102], [6.137, 3.168, 13.941], [7.596, 3.946, 19.234], [10.363, 3.087, 15.119], [3.216, 0.183, 12.208], [7.953, 4.314, 22.664], [2.535, 4.308, 18.375], [6.484, 0.939, 21.252], [10.478, 3.29, 17.107], [0.595, 6.323, 19.46], [6.715, 2.753, 23.147], [9.346, 6.046, 22.677], [3.871, 0.941, 21.303], [4.072, 6.028, 23.188], [10.08, 7.908, 18.318], [2.746, 1.136, 22.95], [5.528, 2.569, 19.573], [3.406, 10.461, 13.604], [0.012, 10.402, 16.013], [0.603, 9.923, 19.327], [8.071, 2.182, 18.454], [5.968, 6.067, 16.002], [4.2, 4.339, 12.693], [5.035, 7.019, 16.256], [5.124, 9.502, 16.988], [3.722, 1.002, 14.388], [5.531, 8.143, 17.065], [0.528, 1.916, 13.59], [2.617, 3.886, 15.017], [3.744, 7.014, 15.987], [1.546, 9.909, 18.271], [4.151, 1.671, 11.229], [4.661, 2.563, 16.839], [1.104, 7.234, 14.692], [8.066, 7.402, 14.77]]}, "structure_after_r2SCAN": {"cell_angstrom": [10.5, 10.5, 29.0], "elements": "O O O Si O O O Si Si Si O O O O Si O O O O O O O O O O Si Si O O O Si Si O Si O O Si O O O Si Si Si O Si O O Si O O O O O O O O Si O Si O O Si Si O Si O Si Si O Si O O O Hf O O Hf O O Hf O O O Hf O O Hf Hf Hf O O Hf Hf O O O Hf Hf O O O O O O O Hf O Hf Hf Hf O O O O O O O Hf O O Hf O O Hf O Hf O O O Hf Hf O Hf O O O O O O O O Hf Hf O B B O O O Li B B O O O B O B Li O O O", "tags": "100111011010110110000010100110101110001000001010011100100010110000110111221221111112122221112211212222122111121212221111221121111111212112222121111111111111111111", "positions_angstrom": [[7.418, 9.161, 12.752], [8.244, 7.063, 5.443], [1.873, 1.411, 7.262], [0.477, 5.684, 13.997], [0.608, 5.846, 12.376], [2.334, 6.119, 10.394], [1.326, 9.439, 7.531], [6.969, 5.516, 11.26], [0.167, 3.117, 9.622], [7.905, 9.722, 8.739], [6.754, 1.252, 12.034], [9.821, 8.393, 6.721], [7.772, 6.539, 12.232], [9.617, 5.014, 14.567], [4.308, 3.884, 6.652], [9.718, 1.01, 15.869], [3.949, 3.544, 11.012], [9.495, 9.501, 9.068], [7.973, 9.884, 5.528], [5.726, 4.216, 5.928], [7.394, 2.097, 5.796], [3.8, 10.243, 7.757], [8.682, 2.557, 13.202], [7.485, 3.846, 7.845], [7.41, 5.756, 9.724], [7.238, 3.66, 6.232], [0.405, 1.994, 7.012], [10.448, 2.421, 11.053], [7.148, 3.939, 11.616], [1.698, 5.361, 7.998], [4.649, 7.071, 12.273], [2.68, 9.256, 8.379], [1.771, 3.414, 9.473], [2.893, 9.243, 11.386], [9.188, 0.322, 11.878], [7.784, 0.582, 7.858], [1.443, 4.853, 6.468], [3.001, 4.612, 5.957], [5.777, 10.38, 17.285], [8.394, 4.509, 5.453], [8.338, 4.94, 8.703], [3.43, 1.327, 7.652], [1.965, 6.646, 8.937], [0.536, 7.417, 8.994], [7.273, 7.643, 13.347], [4.382, 4.26, 8.255], [9.578, 4.324, 9.588], [0.031, 8.687, 8.124], [7.431, 8.528, 7.7], [2.497, 9.752, 9.911], [4.258, 8.347, 11.347], [5.638, 7.463, 13.483], [0.649, 3.451, 6.375], [0.347, 5.81, 5.664], [7.22, 9.888, 10.202], [4.195, 2.248, 6.564], [9.213, 5.822, 5.98], [9.158, 5.789, 7.606], [7.097, 2.733, 12.713], [9.852, 1.128, 6.132], [3.262, 6.337, 12.75], [9.887, 1.7, 12.357], [8.248, 0.815, 6.304], [3.086, 7.684, 8.319], [8.273, 8.459, 6.285], [10.147, 2.132, 8.407], [1.905, 6.648, 11.867], [3.459, 3.472, 9.513], [3.798, 1.894, 9.124], [7.634, 10.38, 11.714], [1.678, 8.255, 11.828], [5.406, 5.927, 11.412], [9.008, 0.857, 21.13], [5.084, 9.693, 21.83], [5.985, 4.388, 17.85], [3.811, 2.551, 23.028], [5.284, 6.014, 21.518], [1.564, 8.511, 17.599], [9.342, 7.784, 20.558], [4.194, 4.07, 18.86], [9.749, 9.516, 16.921], [10.138, 6.486, 16.783], [8.812, 4.772, 18.245], [2.704, 7.576, 22.774], [0.905, 9.885, 15.198], [0.916, 4.227, 21.335], [5.178, 2.481, 21.488], [7.638, 0.814, 22.666], [0.246, 6.223, 21.318], [1.929, 2.624, 15.572], [3.746, 4.066, 14.718], [6.611, 0.475, 18.986], [2.464, 4.23, 22.637], [3.265, 9.531, 23.223], [8.709, 3.688, 20.812], [1.386, 4.344, 14.308], [-0.154, 2.425, 21.595], [3.162, 1.221, 16.31], [5.883, 7.962, 22.319], [6.732, 5.801, 23.015], [3.67, 4.134, 20.992], [6.198, 4.199, 21.111], [7.915, 7.268, 17.81], [8.598, 9.335, 22.628], [1.01, 8.171, 21.865], [8.32, 5.879, 16.127], [0.076, 2.344, 19.452], [2.188, 8.302, 15.538], [6.206, 7.414, 18.84], [7.859, 7.435, 22.189], [5.819, 9.153, 19.737], [9.007, 2.484, 23.147], [3.683, 9.664, 16.516], [1.333, 2.56, 23.2], [1.434, 5.985, 23.079], [0.988, 0.568, 21.659], [7.661, 3.992, 15.791], [9.721, 1.021, 18.037], [3.212, 9.083, 13.973], [4.82, 6.005, 19.333], [10.095, 9.664, 21.066], [3.738, 7.604, 21.116], [1.651, 0.502, 17.656], [5.658, 3.878, 15.737], [6.022, -0.129, 23.405], [0.377, 4.169, 18.557], [7.056, 6.652, 20.478], [8.399, 10.154, 18.973], [6.04, 3.101, 13.844], [7.446, 3.774, 19.096], [10.224, 2.91, 15.014], [3.212, 0.122, 12.222], [7.77, 4.127, 22.513], [2.35, 4.136, 18.252], [6.301, 0.752, 21.101], [10.34, 3.094, 16.993], [0.42, 6.144, 19.32], [6.532, 2.566, 22.996], [9.162, 5.86, 22.525], [3.688, 0.754, 21.152], [3.889, 5.842, 23.037], [9.901, 7.743, 18.211], [2.563, 0.95, 22.798], [5.407, 2.391, 19.423], [3.375, 10.375, 13.615], [-0.202, 10.217, 15.862], [0.431, 9.757, 19.194], [7.908, 2.006, 18.311], [5.83, 5.954, 15.861], [4.135, 4.251, 12.709], [4.9, 6.918, 16.114], [4.949, 9.394, 16.868], [3.696, 0.895, 14.436], [5.419, 8.057, 16.886], [0.461, 1.74, 13.524], [2.481, 3.703, 14.891], [3.604, 6.881, 15.89], [1.356, 9.745, 18.133], [4.083, 1.632, 11.195], [4.426, 2.606, 16.905], [1.027, 7.031, 14.596], [7.988, 7.336, 14.736]]}, "run_times": ["melt and quench of 2 cells with the learned potential PET-MAD, 64 runs (162 atoms): 2,270 to 5,914 s each on 4 vCPUs (AMD EPYC, Intel Xeon).", "r²SCAN relaxation, 128 runs (162 atoms): 100 to 643 s each on 16 vCPUs (AMD EPYC, Intel Xeon).", "HSE06 single point, 4 runs (162 atoms): 391 to 588 s each on 16 vCPUs (AMD EPYC)."]}